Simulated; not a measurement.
{"formula": "Tl2FePd3S6", "space_group": "P-3m1", "property": "magnetic ground state among collinear orders", "method": {"name": "r²SCAN", "program": "dft", "known_error": "On insulators without a U in our tests, it told rightly whether a magnet has a net moment or is an antiferromagnet in 124 of 135, missed measured ordered moments by 0.4 μB on average, and gave an order to 9 of 22 that really have none. Its competing phases and elements may have used any of our builds. Put on one zero, their energies agreed within 0.13 meV per atom in nine of ten, but about one magnetic run in fifty ended in another state."}, "notes": ["The moments are spins alone, and a site's is that within a sphere whose radius is about 0.4 of its atom's shortest bond.", "The values with spin–orbit coupling rest on a further run, with no atom moved and the spins started along c. All the others leave it out.", "r²SCAN's large moments can open a gap in a chalcogenide or pnictide of Fe, Co or Ni that is really a metal, as FeSe is, though a real gap may also be over twice as wide."], "caution": "Some of these results are doubtful; see the notes after them.", "values": {"magnetic_order": "antiferromagnetic", "kind_of_order_is_decided_in_this_method": true, "net_moment_μB_per_formula_unit": 0.0, "site_moments_μB": {"Fe": [2.08, -2.08]}, "with_spin_orbit": {"sizes_of_spin_moments_μB": {"Fe": 2.08}}, "without_it_on_the_same_k_points": {"sizes_of_spin_moments_μB": {"Fe": 2.08}}, "list_of_orders_from_another_structure_or_filling": [{"order": "the ground state's order (spins opposed in all of the Fe–Fe pairs at 6.16 Å and 2/3 at 6.91 Å)", "energy_meV_per_magnetic_atom": -174}, {"order": "spins opposed in none of the Fe–Fe pairs at 6.16 Å and 2/3 at 6.91 Å", "energy_meV_per_magnetic_atom": -168}, {"order": "spins opposed in all of the Fe–Fe pairs at 6.16 Å and none at 6.91 Å", "energy_meV_per_magnetic_atom": -5.0}, {"order": "parallel spins", "energy_meV_per_magnetic_atom": 0}]}, "structure": {"cell": {"a": 6.896, "c": 6.176}, "sites": [["Tl", "2d", "1/3", "2/3", 0.3868], ["Fe", "1a", 0, 0, 0], ["Pd", "3e", 0.5, 0, 0], ["S", "6i", 0.1643, 0.8357, 0.7999]], "relaxed_in": "r²SCAN", "starting_structure": "a calculated one, made by putting other elements into a structure from the Materials Project or the Crystallography Open Database and relaxing it with the learned potential PET-OMat"}, "ground_state": {"method": "r²SCAN", "program": "dft", "energy_above_hull_meV_per_atom": 32}, "notes_on_the_results": {"notes": ["By their coarse meshes of k-points, the list's energies can be several meV off.", "Spins are opposed in all of the Fe–Fe pairs at 6.18 Å and in 2/3 at 6.90 Å. The spins form alternating (011) layers, 4.3 Å apart. With its spins parallel, the net moment is 2.00 μB per formula unit, which counts the spin outside the spheres too.", "This is the lowest state found from 11 collinear starts. The list's distances and energies, per Fe, are from rougher runs with fewer k-points, on the structure to which parallel spins first relaxed. With the two compared states relaxed and with the full k-points, this state lies 2.1 meV per Fe below parallel spins. The list leaves out the state without moments, which lies at +932. In the list, the states at −5.0 and 0 are metals.", "The starting structure's symmetry leaves electrons in a partly filled degenerate level, which this order's lower symmetry splits. Parallel spins weren't found with the same distortion, so the small difference between the two may hold more than a coupling of the spins.", "In its magnetic order, a distortion strains the crystal by up to 0.6%, which is averaged out in the structure that is given.", "The list is from before parallel spins gained 169 meV per Fe, so its differences hold much of that gain, and aren't couplings of the spins."]}}